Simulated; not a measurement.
{"formula": "BaSb2Se4", "space_group": "Cmcm", "property": "effective masses", "method": {"name": "r²SCAN+rVV10 without spin–orbit coupling or phonons, as the bare bands' conductivity masses, averaged over each edge's carriers at 300 K", "program": "The DFT code and BoltzTraP2 26.3.1", "known_error": "In our tests against HSE06 with spin–orbit coupling, r²SCAN's mean masses were 8% off for the electrons of 12 semiconductors and 13% off for the holes of nine, which were mostly too light."}, "notes": ["A carrier's mass is the harmonic mean over directions.", "The distance to the next band is the least at one k-point, among the states within 0.1 eV of the edge.", "Spin–orbit coupling on its heavy atoms can change the masses markedly.", "Coordinates of k are in the reciprocal axes of the conventional cell.", "The remaining notes are on the crystal's structure and ground state.", "The ground state's two gaps alone don't show whether spin–orbit coupling has inverted the bands.", "With spin–orbit coupling a gap in r²SCAN+rVV10 is usually too narrow, unless the bands are inverted, so it needn't be nearer the real one than the gap without."], "caution": "Some of these results are doubtful; see the notes after them.", "values": {"electron_mass_mₑ": 0.24, "electron_masses_by_direction_mₑ": {"along a": 0.15, "along b": 0.19, "along c": 1.1}, "electron_density_of_states_mass_mₑ": 0.31, "effective_density_of_conduction_states_at_300_K_per_cm3": 4.4e+18, "conduction_bottom_at": "zone-boundary point k = (0, 1, 0)", "distance_to_the_next_conduction_band_eV": 0.09, "hole_mass_mₑ": 0.53, "hole_masses_by_direction_mₑ": {"along a": 0.44, "along c": 0.58, "along b": 0.6}, "hole_density_of_states_mass_mₑ": 0.97, "effective_density_of_valence_states_at_300_K_per_cm3": 2.4e+19, "valence_top_at": "zone-boundary point k = (0, 1, 0)", "distance_to_the_next_valence_band_eV": 0.24}, "structure": {"cell": {"a": 4.198, "b": 13.592, "c": 14.225}, "sites": [["Ba", "4c", 0, 0.1084, 0.25], ["Sb", "8f", 0, 0.3657, 0.0673], ["Se", "4a", 0, 0, 0], ["Se", "4c", 0, 0.4334, 0.25], ["Se", "8f", 0, 0.2676, 0.6121]], "relaxed_in": "r²SCAN+rVV10", "starting_structure": "a calculated one from the Alexandria database"}, "ground_state": {"method": "r²SCAN+rVV10", "program": "dft", "energy_above_hull_meV_per_atom": 77, "magnetic_order": "none"}, "notes_on_the_results": {"notes": ["Spin–orbit coupling may invert these bands, which would make these masses false.", "The remaining notes are on the crystal's structure and ground state.", "The crystal lies 77 meV per atom above another structure of this formula, a measured one (COD 7222959) in space group P2_1/c.", "In r²SCAN+rVV10, a gap as narrow as this crystal's is often half the real one, or less."]}, "run_times": {"this_property": ["r²SCAN+rVV10 single point with band energies, 6 runs (14 atoms, 80 k-points): from 13 s (bands at 40 k-points) to 38 s (bands at 320 k-points) on 16 vCPUs (AMD EPYC), summing to 2.6 min.", "r²SCAN+rVV10 single point with band energies (14 atoms, 80 k-points, bands at 1 k-point): 19 s on 4 vCPUs (AMD EPYC).", "BoltzTraP2, band interpolation and Boltzmann transport (14 atoms, 4 bands, 735 irreducible k-points): 23 s on 4 vCPUs (AMD EPYC).", "Together these used 45 vCPU-minutes."]}}